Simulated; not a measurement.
{"formula": "Dy2Rh3Ge5", "space_group": "Ibam", "property": "orbital make-up of the electronic states", "method": {"name": "r²SCAN, with Löwdin's projections of the states", "program": "our DFT code", "known_error": "In our tests on 61 crystals, our DFT code and VASP agreed within 0.05 eV on a centre and 1 point on a share nine times in ten, but another choice of orbitals often changes a share by 10 to 60% of itself, and typically moves a centre by 0.1 eV, or by 0.3 for an early metal's d and 0.7 for a metal's p."}, "notes": ["Our DFT code projects the states on free atoms' orbitals, made orthogonal by Löwdin's method, and our own script averages over energy, so counts and shares are approximate.", "A shell's centre is the mean energy of the middle 80% of its filled states, over all its element's atoms, and its marks are the means around their 10% and 90% points. Its count includes its share of the bonds, so a formally empty shell has one too.", "Energies are from the Fermi level, and states are counted down to −12 eV, or −17 for Dy 5d, Ge 4s and Ge 4p. A shell may have gaps between its marks, so its centre is a mean and needn't be a level. Weight in a distant band can pull a mark far out, and the centre too.", "Densities of states are of both spins, and are converged to about 5%, except beside narrow peaks and in dips. Those at the Fermi level are averaged over about 0.1 eV, so beside a steep edge they take in its tail.", "The rest of the states lies in shells that aren't named, such as most elements' outer s, or in no orbital, as between the atoms. Most metals' empty p shells aren't projected on, so their neighbours' counts and shares take in part of that weight.", "The d shell of Dy is wide enough to take in part of the neighbours' states, so its weight in the filled states and at the Fermi level can be too high.", "The remaining notes are on the crystal's structure and ground state.", "Dy is calculated as trivalent, with its 4f electrons held in the core, so their moment and levels are left out. Its PAW file is pslibrary's, regenerated with an added f projector that was set by agreement with VASP."], "caution": "The crystal's structure or ground state is in some doubt; see the notes after the results.", "values": {"filled_shells": {"Dy 5d": {"electrons_per_atom": 2.2, "centre_eV": -2.85, "lower_mark_eV": -8.4, "upper_mark_eV": -0.4}, "Rh 4d": {"electrons_per_atom": 8.4, "centre_eV": -3.12, "lower_mark_eV": -5.3, "upper_mark_eV": -1.3}, "Ge 4s": {"electrons_per_atom": 1.3, "centre_eV": -9.23, "lower_mark_eV": -11.7, "upper_mark_eV": -4.4}, "Ge 4p": {"electrons_per_atom": 2.7, "centre_eV": -3.73, "lower_mark_eV": -7.5, "upper_mark_eV": -0.9}}, "states_at_the_fermi_level_per_eV_per_atom": 0.45, "mean_states_per_eV_per_atom_in_ranges_from_the_fermi_level": {"−1.5 to 0 eV": 0.47, "−0.3 to 0 eV": 0.47, "0 to 0.3 eV": 0.47, "0 to 1.5 eV": 0.31}, "shares_at_the_fermi_level_percent": {"Rh 4d": 39, "Ge 4p": 31, "Dy 5d": 21, "Ge 4s": 5, "the rest": 5}, "states_at_the_fermi_level_per_eV_per_atom_of_its_element": {"Dy 5d": 0.47, "Rh 4d": 0.58, "Ge 4s": 0.044, "Ge 4p": 0.27}}, "structure": {"cell": {"a": 10.051, "b": 11.85, "c": 5.922}, "sites": [["Dy", "8j", 0.2284, 0.3654, 0], ["Rh", "4a", 0, 0, 0.25], ["Rh", "8j", 0.1069, 0.6423, 0], ["Ge", "4b", 0.5, 0, 0.25], ["Ge", "8g", 0, 0.2202, 0.25], ["Ge", "8j", 0.1635, 0.0977, 0]], "relaxed_in": "r²SCAN", "starting_structure": "a calculated one from the Materials Project"}, "ground_state": {"method": "r²SCAN", "program": "our DFT code", "energy_above_hull_meV_per_atom": 0, "magnetic_order_without_4f_moments": "none"}, "notes_on_the_results": {"notes": ["Within 1.5 eV of the Fermi level the density of states, per eV and atom and averaged over about 0.1 eV, is highest (0.52) at −1.15 eV. Within 1.5 eV of the Fermi level it is lowest (0.17) at +0.55 eV.", "The remaining notes are on the crystal's structure and ground state.", "The crystal's relaxation began in space group C2/c with 20 atoms in the primitive cell, and ended within 0.03 Å of the higher symmetry of space group Ibam.", "Learned potentials relaxed some other structures of this formula and put them higher, and DFT didn't calculate them, so one may still be lower."]}, "run_times": {"this_property": ["Our DFT code, r²SCAN single point with density of states (20 atoms, 175 k-points, 1,053-point k-mesh for the density of states): 2.2 min on 16 vCPUs (AMD EPYC)."]}}